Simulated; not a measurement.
{"formula": "Ag2CuSbS4", "space_group": "I-42m", "property": "lattice thermal conductivity", "of": {"temperature_K": 300}, "method": {"name": "the phonons' Boltzmann equation with three-phonon, four-phonon and isotope scattering but none by electrons, and wave-like tunnelling between branches, on forces from r²SCAN", "program": "The DFT code, phono3py 4.13 and FourPhonon 1.3, with our own scripts for the force constants", "known_error": "In our test of r²SCAN near 300 K on 7 crystals with such strongly damped phonons, it was typically a factor of 1.4 from the measured value, and mostly too low. None of those was a metal or a magnet, or held hydrogen."}, "notes": ["Ag and Cu are ordered here on sites with like surroundings, over which a real sample may mix them at random. The conductivity is the ordered model's. Scattering by disorder is left out, so the disordered alloy's may be several times lower, above all where it mixes unlike masses.", "The conductivity is a mean over directions, for the perfect lattice as it is at 0 K, whether or not that survives to this temperature.", "The force constants were fitted to the forces in 140 randomly displaced supercells, without the long-range forces of Born charges, which need a gap.", "In r²SCAN the crystal has no gap, or one of under 0.1 eV. Heat that electrons carry, which is most of a good metal's, is left out, and so is their scattering of phonons. In our test, InAs, InSb and black phosphorus, whose calculated gaps are under 0.1 eV, came within 13% of their measured conductivities. Cu, TiC and θ-TaN came within 15% of the lattice's part in published calculations that have that scattering, but W was 4 times as high. Al was about 2 to 3.5 times as high as published even without it. TiN, HfN, TaC and NbC, which were checked for their high values, were 4 to 9 times as high as published lattice parts.", "The strongest bonds set the cubic forces' share, which says little of a loosely held atom.", "The carriers' medians are weighted by the heat that each mode carries, and that of the free path needn't be the product of the other two. These medians follow whichever modes still carry the heat, so more scattering can raise them.", "Branches are counted from the lowest at each wavevector.", "The phonons' mesh has 1,210 wavevectors, and a listed mode's share of the heat is that of all its equivalent wavevectors together. The modes nearest Γ also stand for the longer waves that the mesh misses, so their shares, and those of the lowest frequencies, depend on the mesh. The four-phonon rates are sampled at random, so the lifetime and share of a mode that is scattered mostly that way can be far off.", "Tunnelling between branches is in the conductivity, and is left out of the shares of the heat and of the medians.", "The grains' walls are taken to scatter every phonon. The values by axis within one grain have the bulk crystal's tunnelling.", "The heat capacity and the diffusivity too are the vibrations' alone.", "The supercells' electrons are smeared by 0.2 eV, which weakens any anomaly that comes from the Fermi surface.", "Wavevectors q are in the reciprocal axes of the conventional cell.", "The values leave out spin–orbit coupling.", "The remaining notes are on the crystal's structure and ground state.", "r²SCAN puts Cu's and Ag's filled d levels too high, so such a compound's gap is typically 0.6 to 1.1 eV too narrow, and can close."], "caution": "Some of these results are doubtful; see the notes after them.", "structure": {"cell": {"a": 5.452, "c": 12.05}, "sites": [["Ag", "4d", 0, 0.5, 0.25], ["Cu", "2a", 0, 0, 0], ["Sb", "2b", 0, 0, 0.5], ["S", "8i", 0.2422, 0.2422, 0.1125]], "relaxed_in": "r²SCAN", "starting_structure": "a calculated one from the Alexandria database"}, "values": {"conductivity_W_per_m_K": 0.93, "conductivity_by_axis_W_per_m_K": {"a": 1.0, "b": 1.0, "c": 0.72}, "isotopically_pure_conductivity_W_per_m_K": 0.94, "conductivity_in_100_nm_grains_W_per_m_K": 0.77, "conductivity_by_axis_within_one_100_nm_grain_W_per_m_K": {"a": 0.88, "b": 0.88, "c": 0.53}, "frequency_below_which_heat_is_carried_in_100_nm_grains_cm-1": {"50%": 46, "90%": 120}, "percent_of_heat_by_the_lowest_three_branches_in_100_nm_grains": 48, "lattice_thermal_diffusivity_mm2_per_s": 0.54, "isochoric_heat_capacity_MJ_per_m3_K": 1.73, "heat_carriers": {"median_free_path_nm": 6.5, "median_speed_km_per_s": 1.6, "median_lifetime_ps": 5.1, "percent_of_heat_capacity_that_carries_half_the_heat": 1.3}, "frequency_below_which_heat_is_carried_cm-1": {"50%": 35, "90%": 110}, "percent_of_heat_by_frequency_cm-1": {"0 to 25": 39, "25 to 50": 22, "50 to 75": 19, "75 to 100": 9, "100 to 125": 5, "125 to 150": 0, "150 to 175": 0, "175 to 200": 1, "200 to 225": 2, "over 225": 4}, "percent_of_heat_by_branch": {"1": 17, "2": 22, "3": 19, "4": 2, "5": 2, "6": 2, "7 to 24": 37}, "modes_that_carry_the_most_heat": [{"branch": 3, "at": "q = (1/11, 0, 0)", "equivalent_wavevectors": 4, "frequency_cm-1": 21, "speed_km_per_s": 3.5, "lifetime_ps": 21, "percent_of_heat": 4.7}, {"branch": 3, "at": "q = (0, 0, 1/5)", "equivalent_wavevectors": 2, "frequency_cm-1": 24, "speed_km_per_s": 4.2, "lifetime_ps": 24, "percent_of_heat": 3.6}, {"branch": 2, "at": "q = (1/11, 0, 0)", "equivalent_wavevectors": 4, "frequency_cm-1": 13, "speed_km_per_s": 2.2, "lifetime_ps": 40, "percent_of_heat": 3.4}, {"branch": 1, "at": "q = (1/11, 0, 1/5)", "equivalent_wavevectors": 8, "frequency_cm-1": 12, "speed_km_per_s": 1.4, "lifetime_ps": 52, "percent_of_heat": 3.1}, {"branch": 3, "at": "q = (1/11, 0, 1/5)", "equivalent_wavevectors": 8, "frequency_cm-1": 32, "speed_km_per_s": 3.4, "lifetime_ps": 8.8, "percent_of_heat": 3.1}, {"branch": 2, "at": "q = (1/11, 1/11, 0)", "equivalent_wavevectors": 4, "frequency_cm-1": 16, "speed_km_per_s": 2.1, "lifetime_ps": 44, "percent_of_heat": 2.8}, {"branch": 1, "at": "q = (1/11, 0, 0)", "equivalent_wavevectors": 4, "frequency_cm-1": 11, "speed_km_per_s": 1.8, "lifetime_ps": 47, "percent_of_heat": 2.7}, {"branch": 2, "at": "q = (1/11, 0, 1/5)", "equivalent_wavevectors": 8, "frequency_cm-1": 16, "speed_km_per_s": 1.8, "lifetime_ps": 23, "percent_of_heat": 2.2}], "heat_capacity_weighted_anharmonic_linewidth_percent_of_frequency": 5.2, "cubic_forces_at_classical_thermal_displacements_percent_of_harmonic": 25, "four_phonon_percent_of_heat_carrying_phonons_scattering": 32, "tunnelling_percent_of_conductivity": 15}, "ground_state": {"method": "r²SCAN", "program": "dft", "energy_above_hull_meV_per_atom": 33, "magnetic_order": "none"}, "notes_on_the_results": {"notes": ["The conductivity would be 52% higher without four-phonon scattering, and unchanged in the relaxation-time approximation.", "Our own correction for the longest sound waves, which phono3py's mesh samples poorly, gives 11% of the conductivity.", "Tunnelling isn't calculated again for the mean values without four-phonon scattering, with one isotope of each element and in grains, but is held at 0.14 W/(m K).", "By the fitted force constants, the lowest optical mode at Γ is 44 cm⁻¹, moving the atoms mostly perpendicular to c, with 58% of its kinetic energy on Ag, 23% on Cu and 11% on S; and the lowest mode of the waves that double the cell, at q = (1/2, 0, 1/2), is 29 cm⁻¹, moving the atoms mostly perpendicular to c, with 78% of its kinetic energy on Ag and 13% on S. Under 40 cm⁻¹ the fit can be off by tens of cm⁻¹, and can hide a weak instability.", "At 300 K its phonons are strongly damped. Heat then also shifts their frequencies, which is left out, and can change the value by a third or more.", "A separate calculation of its harmonic spectrum, by frozen waves, found no imaginary mode at its own wavevectors."]}, "run_times": {"this_property": ["Drawing of randomly displaced supercells: 1 s on 4 vCPUs (AMD EPYC).", "r²SCAN single point, 144 runs: from 13 s (24 atoms, 32 k-points) to 58 s (40 atoms, 32 k-points) on 16 vCPUs, summing to 58 min.", "phono3py and FourPhonon, phonon Boltzmann transport with three-phonon scattering and randomly sampled four-phonon processes, after a fit of force constants to given forces (8 atoms, 1,210 three-phonon q-points): 2.1 min on 16 vCPUs (AMD EPYC).", "Together these used 16 vCPU-hours."]}}